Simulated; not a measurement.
{"formula": "Co2RuGa4", "space_group": "I4/mmm", "property": "orbital make-up of the electronic states", "method": {"name": "r²SCAN, with Löwdin's projections of the states", "program": "our DFT code", "known_error": "In our tests on 61 crystals, our DFT code and VASP agreed within 0.05 eV on a centre and 1 point on a share nine times in ten, but another choice of orbitals often changes a share by 10 to 60% of itself, and typically moves a centre by 0.1 eV, or by 0.3 for an early metal's d and 0.7 for a metal's p."}, "notes": ["Our DFT code projects the states on free atoms' orbitals, made orthogonal by Löwdin's method, and our own script averages over energy, so counts and shares are approximate.", "A shell's centre is the mean energy of the middle 80% of its filled states, over all its element's atoms, and its marks are the means around their 10% and 90% points. Its count includes its share of the bonds, so a formally empty shell has one too.", "Energies are from the Fermi level, and states are counted down to −12 eV, or −17 for Ga 4s and Ga 4p. A shell may have gaps between its marks, so its centre is a mean and needn't be a level. Weight in a distant band can pull a mark far out, and the centre too.", "Densities of states are of both spins, and are converged to about 5%, except beside narrow peaks and in dips. Those at the Fermi level are averaged over about 0.1 eV, so beside a steep edge they take in its tail.", "The rest of the states lies in shells that aren't named, such as most elements' outer s, or in no orbital, as between the atoms. Most metals' empty p shells aren't projected on, so their neighbours' counts and shares take in part of that weight.", "The remaining notes are on the crystal's structure and ground state.", "r²SCAN puts the magnetic metals Cr, Fe and Co too low in energy beside many of their compounds, so one that has been made can seem unstable, most of all where that element is among its competing phases.", "r²SCAN can give a metal moments that are too large, or that the real one lacks, and can choose the wrong order."], "caution": "The crystal's structure or ground state is in some doubt; see the notes after the results.", "values": {"filled_shells": {"Co 3d": {"electrons_per_atom": 8.0, "centre_eV": -1.61, "lower_mark_eV": -3.7, "upper_mark_eV": -0.7}, "Ru 4d": {"electrons_per_atom": 7.5, "centre_eV": -2.95, "lower_mark_eV": -5.7, "upper_mark_eV": -1.0}, "Ga 4s": {"electrons_per_atom": 1.0, "centre_eV": -7.5, "lower_mark_eV": -10.3, "upper_mark_eV": -4.4}, "Ga 4p": {"electrons_per_atom": 2.1, "centre_eV": -4.31, "lower_mark_eV": -8.7, "upper_mark_eV": -1.3}}, "states_at_the_fermi_level_per_eV_per_atom": 0.25, "mean_states_per_eV_per_atom_in_ranges_from_the_fermi_level": {"−1.5 to 0 eV": 1.09, "−0.3 to 0 eV": 0.29, "0 to 0.3 eV": 0.29, "0 to 1.5 eV": 0.45}, "shares_at_the_fermi_level_percent": {"Co 3d": 45, "Ga 4p": 30, "Ru 4d": 18, "Ga 4s": 1, "the rest": 5}, "states_at_the_fermi_level_per_eV_per_atom_of_its_element": {"Co 3d": 0.39, "Ru 4d": 0.32, "Ga 4s": 0.006, "Ga 4p": 0.13}}, "structure": {"cell": {"a": 5.74, "c": 5.818}, "sites": [["Co", "4c", 0, 0.5, 0], ["Ru", "2a", 0, 0, 0], ["Ga", "8f", 0.25, 0.25, 0.25]], "relaxed_in": "r²SCAN", "starting_structure": "a calculated one from the Alexandria database"}, "ground_state": {"method": "r²SCAN", "program": "our DFT code", "energy_above_hull_meV_per_atom": 84, "magnetic_order": "ferrimagnetic", "kind_of_order_is_decided_in_this_method": false}, "notes_on_the_results": {"notes": ["Within 1.5 eV of the Fermi level the density of states, per eV and atom and averaged over about 0.1 eV, is highest (1.90) at −1.25 eV. It stays above half of that from −2.08 to −0.58 eV, which reaches beyond those 1.5 eV. Within 1.5 eV of the Fermi level it is lowest (0.25) at −0.05 eV.", "The remaining notes are on the crystal's structure and ground state.", "The magnetic order is undecided, since the lowest states are too close to rank with confidence."]}, "run_times": {"this_property": ["Our DFT code, r²SCAN single point with density of states (7 atoms, 9×9×9 k-mesh, 16×16×16 k-mesh for the density of states, spin-polarised): 44 s on 16 vCPUs (Intel Xeon)."]}}